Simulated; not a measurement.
{"material": "amorphous SiO₂/largely crystalline HfO₂ with an oxide layer of Mg", "family": "dipole layers between amorphous silica and largely crystalline hafnia", "design": {"dopant": "Mg", "codopant": null, "share": 50}, "added_cations_1e14_per_cm2": {"Mg": 7.26}, "method": "Learned potentials made this structure. NEP89 quenched the two films, and PET-MAD relaxed them, and then, with every mass set to 25 u, melted the middle of the stack at 5000 K, held it at 3200 K for 4.5 ps, cooled it to 1400 K in 9 ps and then to 100 K, and relaxed it. r²SCAN at 500 eV (PAW, Γ point, dipole correction) then relaxed it for up to 12 steps, towards 0.12 eV/Å. Atoms tagged 0 stayed where the potentials put them, and those tagged 2 moved as one body. A threshold shift is the vacuum step of a blank, which is the same stack with a layer of HfO₂, less this stack's.", "check_against_measurements": "This method missed its check: for six elements, differences between mean shifts were 0.32 V off, where 0.25 was allowed and predicting no change gives 0.44. That supports a large change's direction, and not its size. The other quantities are unchecked.", "limits": "There is no silicon channel, gate metal or fixed charge, and the layer was put at the interface by hand. The potentials have no explicit long-range electrostatics. PET-MAD's energies favour large dipoles more than r²SCAN's do, so it probably exaggerates differences between layers. The slab's free faces can set its gap.", "note": "This is one small glass. Its step scatters by about 0.8 V from glass to glass, so only the mean of many is a prediction. A state's shares are as the DFT code divides it among the atoms, and another division would give other shares.", "caution": "Some of these results are doubtful; see the notes after them.", "zero_of_the_shifts": "The blank only adds HfO₂ to HfO₂, which should shift nothing, yet its vacuum step lies 0.26 ± 0.05 V from that of the stack with no layer, for an unknown cause. So the zero of these shifts is unsure by about that much, and those from the blank were mostly more negative than the measured ones.", "threshold_shift_of_all_cells_V": {"mean": -0.404, "standard_error": 0.085, "cells": 128, "mean_from_the_stack_with_no_layer": -0.139}, "r2SCAN": {"vacuum_step_hafnia_less_silica_eV": -1.882, "slab_gap_eV": 3.868, "highest_filled_state_shares": {"O": 0.94, "Si": 0.04, "Hf": 0.0, "Mg": 0.02}, "lowest_empty_state_shares": {"O": 0.4, "Si": 0.0, "Hf": 0.6, "Mg": 0.0}, "threshold_shift_V": -0.504, "largest_force_left_eV_per_angstrom": 0.087, "dopants": {"Mg": {"effective_coordination_number": 4.25, "oxygen_bond_angstrom": 2.012, "share_of_its_oxygens_on_Si": 0.44, "share_of_its_oxygens_on_Hf": 0.68}}, "Si_O_Si_bridges": 43, "oxygens_on_one_Si": 10, "O_O_bonds": 0}, "structure_from_the_learned_potentials": {"cell_angstrom": [10.5, 10.5, 28.0], "elements": "O Si Si Si O O O Si O O O Si Si O Si O Si Si Si O Si O O Si O O O Si Si O O O O O Si O O Si O O Si O O O O Si O O Si O O O O Si O Si O O O Si Si O O Si O O O O O O O O Hf O O Hf O O O O Hf O O Hf Hf O Hf O O O Hf O Hf O O O O O Hf O Hf O O O Hf O O Hf O O Hf Hf O O Hf O O O O Hf Hf O O O O Hf O Hf O O Hf O O O Hf O O O Hf O Hf O O Hf Mg Mg O Mg O Mg O O Mg O Mg Mg O O Mg O", "tags": "1110001111100100011011100101100111000101100000110010101100000111001000012121221112122112221111122121211122121111212222112211112222121122222211211111111111111111", "positions_angstrom": [[2.876, 2.122, 11.735], [4.346, 2.256, 11.075], [6.309, 7.514, 9.141], [1.159, 3.825, 5.961], [6.919, 7.622, 5.976], [6.469, 1.469, 6.198], [10.263, 4.177, 9.942], [9.431, 3.38, 11.104], [3.875, 0.857, 13.927], [7.728, 0.14, 10.877], [5.519, 8.732, 9.848], [8.874, 3.632, 6.286], [10.361, 4.846, 8.462], [3.364, 9.076, 11.2], [3.841, 4.795, 5.765], [1.033, 4.197, 7.548], [7.846, 0.888, 6.875], [8.225, 1.217, 9.891], [4.321, 9.773, 10.076], [4.77, 3.497, 5.366], [8.363, 5.451, 13.308], [9.802, 1.257, 9.532], [1.368, 0.834, 13.439], [8.081, 8.376, 6.86], [1.217, 0.791, 8.198], [9.064, 4.454, 12.275], [1.856, 8.238, 7.378], [3.106, 7.834, 12.25], [0.349, 0.065, 9.378], [8.982, 2.022, 6.58], [10.392, 9.069, 8.83], [6.744, 5.573, 12.764], [4.749, 0.785, 10.497], [9.311, 6.76, 13.578], [2.26, 1.358, 7.095], [3.602, 4.779, 7.364], [3.718, 9.927, 8.588], [5.44, 1.439, 13.733], [2.317, 4.683, 5.172], [8.061, 2.765, 10.446], [2.632, 1.86, 13.328], [7.567, 8.204, 8.42], [1.594, 2.268, 5.946], [10.159, 4.002, 5.335], [4.715, 6.122, 5.443], [6.066, 3.047, 6.249], [4.472, 6.891, 12.163], [2.638, 3.152, 14.182], [0.318, 7.854, 7.854], [0.245, 6.421, 8.627], [9.514, 10.376, 13.174], [8.157, 9.908, 6.319], [0.743, 10.395, 10.986], [4.162, 3.597, 8.306], [10.228, 2.218, 11.939], [6.088, 6.849, 11.937], [7.372, 3.883, 5.724], [3.384, 2.216, 7.907], [7.768, 0.681, 8.461], [3.17, 9.232, 7.212], [5.41, 7.195, 6.453], [4.29, 3.471, 9.961], [6.585, 6.552, 10.412], [0.153, 0.682, 12.325], [5.585, 6.609, 7.968], [2.811, 0.039, 6.318], [1.269, 5.693, 15.089], [9.612, 7.793, 6.733], [8.996, 4.578, 7.609], [4.389, 8.449, 6.521], [5.712, 3.369, 7.821], [6.718, 8.158, 12.611], [4.271, 0.07, 22.399], [1.789, 7.132, 17.204], [5.744, 0.071, 21.014], [3.224, 10.359, 18.623], [2.979, 8.827, 22.771], [8.264, 7.069, 20.82], [5.884, 2.33, 15.036], [7.195, 1.829, 19.089], [0.635, 1.897, 17.458], [8.267, 3.57, 20.821], [4.338, 8.561, 18.397], [4.271, 3.57, 22.402], [6.856, 5.323, 21.306], [2.127, 10.341, 16.923], [0.866, 7.167, 13.944], [5.739, 7.071, 21.012], [0.172, 1.82, 22.822], [0.172, 8.821, 22.824], [6.196, 1.908, 17.204], [6.405, 0.203, 13.545], [8.648, 3.635, 18.69], [4.846, 3.201, 17.942], [1.845, 5.312, 19.212], [3.018, 0.071, 20.813], [5.419, 8.819, 22.827], [6.853, 6.962, 17.197], [9.523, 3.57, 22.402], [7.1, 5.291, 19.191], [1.605, 5.324, 21.3], [2.126, 1.779, 19.013], [4.895, 0.45, 17.743], [4.271, 5.557, 18.548], [1.609, 1.822, 21.299], [0.487, 7.073, 21.009], [1.82, 8.871, 19.156], [6.859, 1.82, 21.307], [7.276, 3.669, 17.144], [10.005, 0.21, 16.915], [6.076, 9.038, 17.188], [8.441, 7.022, 18.68], [5.743, 3.571, 21.015], [9.617, 5.375, 18.82], [1.608, 8.823, 21.298], [0.492, 0.072, 21.008], [0.17, 5.322, 22.825], [5.417, 5.322, 22.828], [7.357, 0.205, 17.066], [3.09, 3.748, 18.713], [9.521, 7.071, 22.402], [8.269, 0.064, 20.821], [4.81, 9.075, 15.683], [9.999, 3.449, 17.095], [9.628, 7.08, 16.943], [8.591, 0.099, 18.7], [3.016, 3.573, 20.818], [9.526, 0.068, 22.401], [8.23, 5.323, 22.775], [8.232, 1.823, 22.776], [0.533, 8.705, 17.256], [2.976, 5.326, 22.771], [7.606, 8.762, 15.403], [4.834, 5.05, 15.69], [6.857, 8.821, 21.305], [3.012, 7.08, 20.816], [0.491, 3.573, 21.009], [2.98, 1.823, 22.77], [4.268, 7.072, 22.4], [5.42, 1.82, 22.828], [2.983, 7.083, 18.746], [0.38, 8.716, 15.202], [8.23, 8.82, 22.778], [5.851, 5.132, 17.423], [9.239, 9.921, 15.117], [6.084, 4.283, 14.408], [1.752, 6.96, 12.098], [3.064, 9.772, 15.107], [7.914, 5.052, 14.815], [0.43, 5.383, 17.1], [7.124, 8.907, 19.095], [2.06, 3.551, 17.04], [8.271, 6.94, 15.552], [2.79, 8.37, 13.77], [7.776, 9.803, 12.447], [2.847, 4.535, 15.402], [5.333, 2.494, 12.426], [9.816, 1.788, 18.992], [6.037, 8.927, 14.251], [9.638, 8.824, 18.774]]}, "structure_after_r2SCAN": {"cell_angstrom": [10.5, 10.5, 28.0], "elements": "O Si Si Si O O O Si O O O Si Si O Si O Si Si Si O Si O O Si O O O Si Si O O O O O Si O O Si O O Si O O O O Si O O Si O O O O Si O Si O O O Si Si O O Si O O O O O O O O Hf O O Hf O O O O Hf O O Hf Hf O Hf O O O Hf O Hf O O O O O Hf O Hf O O O Hf O O Hf O O Hf Hf O O Hf O O O O Hf Hf O O O O Hf O Hf O O Hf O O O Hf O O O Hf O Hf O O Hf Mg Mg O Mg O Mg O O Mg O Mg Mg O O Mg O", "tags": "1110001111100100011011100101100111000101100000110010101100000111001000012121221112122112221111122121211122121111212222112211112222121122222211211111111111111111", "positions_angstrom": [[2.942, 2.09, 11.648], [4.41, 2.283, 11.002], [6.317, 7.508, 9.118], [1.159, 3.825, 5.961], [6.919, 7.622, 5.976], [6.469, 1.469, 6.198], [10.311, 4.183, 9.933], [9.477, 3.394, 11.082], [3.959, 0.953, 13.878], [7.674, 0.209, 10.896], [5.546, 8.725, 9.832], [8.874, 3.632, 6.286], [10.361, 4.846, 8.462], [3.472, 9.183, 11.212], [3.841, 4.795, 5.765], [1.033, 4.197, 7.548], [7.846, 0.888, 6.875], [8.218, 1.236, 9.886], [4.396, 9.824, 10.037], [4.77, 3.497, 5.366], [8.465, 5.535, 13.224], [9.799, 1.225, 9.556], [1.444, 0.912, 13.406], [8.081, 8.376, 6.86], [1.217, 0.791, 8.198], [9.138, 4.467, 12.258], [1.856, 8.238, 7.378], [3.207, 7.885, 12.169], [0.365, 0.058, 9.371], [8.982, 2.022, 6.58], [10.392, 9.069, 8.83], [6.839, 5.59, 12.671], [4.846, 0.844, 10.389], [9.417, 6.85, 13.439], [2.26, 1.358, 7.095], [3.602, 4.779, 7.364], [3.718, 9.927, 8.588], [5.531, 1.484, 13.63], [2.317, 4.683, 5.172], [8.103, 2.795, 10.432], [2.712, 1.925, 13.248], [7.567, 8.204, 8.42], [1.594, 2.268, 5.946], [10.159, 4.002, 5.335], [4.715, 6.122, 5.443], [6.066, 3.047, 6.249], [4.54, 6.898, 12.076], [2.738, 3.267, 14.019], [0.318, 7.854, 7.854], [0.245, 6.421, 8.627], [9.594, 10.437, 13.106], [8.157, 9.908, 6.319], [0.823, 10.414, 10.963], [4.162, 3.597, 8.306], [10.312, 2.257, 11.899], [6.155, 6.852, 11.856], [7.372, 3.883, 5.724], [3.384, 2.216, 7.907], [7.768, 0.681, 8.461], [3.17, 9.232, 7.212], [5.41, 7.195, 6.453], [4.304, 3.53, 9.945], [6.642, 6.521, 10.347], [0.244, 0.732, 12.282], [5.585, 6.609, 7.968], [2.811, 0.039, 6.318], [1.418, 5.81, 14.926], [9.612, 7.793, 6.733], [8.996, 4.578, 7.609], [4.389, 8.449, 6.521], [5.712, 3.369, 7.821], [6.804, 8.154, 12.512], [4.58, 0.22, 22.185], [2.052, 7.292, 16.99], [6.053, 0.222, 20.8], [3.494, 10.501, 18.429], [3.288, 8.978, 22.557], [8.573, 7.22, 20.606], [6.053, 2.399, 14.887], [7.487, 1.953, 18.885], [0.91, 2.042, 17.276], [8.576, 3.721, 20.607], [4.611, 8.718, 18.264], [4.58, 3.721, 22.188], [7.165, 5.474, 21.092], [2.359, 10.487, 16.753], [0.972, 7.278, 13.809], [6.048, 7.222, 20.798], [0.481, 1.97, 22.608], [0.481, 8.972, 22.61], [6.462, 2.032, 17.014], [6.435, 0.21, 13.441], [8.924, 3.776, 18.478], [5.144, 3.339, 17.783], [2.132, 5.47, 19.003], [3.327, 0.222, 20.599], [5.728, 8.97, 22.613], [7.078, 7.1, 17.026], [9.832, 3.721, 22.188], [7.375, 5.419, 18.973], [1.914, 5.475, 21.086], [2.414, 1.929, 18.814], [5.172, 0.58, 17.556], [4.541, 5.712, 18.283], [1.918, 1.973, 21.085], [0.796, 7.224, 20.795], [2.091, 9.013, 18.953], [7.168, 1.971, 21.093], [7.554, 3.771, 16.938], [10.253, 0.356, 16.763], [6.315, 9.183, 17.01], [8.688, 7.157, 18.476], [6.052, 3.722, 20.801], [9.888, 5.521, 18.628], [1.917, 8.974, 21.083], [0.802, 0.223, 20.794], [0.479, 5.472, 22.61], [5.726, 5.472, 22.614], [7.646, 0.344, 16.828], [3.38, 3.907, 18.5], [9.83, 7.222, 22.188], [8.578, 0.215, 20.607], [4.944, 9.138, 15.595], [10.276, 3.589, 16.9], [9.845, 7.224, 16.75], [8.867, 0.25, 18.494], [3.325, 3.724, 20.604], [9.835, 0.219, 22.187], [8.539, 5.474, 22.561], [8.541, 1.974, 22.562], [0.777, 8.847, 17.081], [3.285, 5.477, 22.557], [7.728, 8.873, 15.212], [5.027, 5.144, 15.498], [7.166, 8.972, 21.091], [3.321, 7.231, 20.602], [0.8, 3.724, 20.795], [3.289, 1.974, 22.556], [4.577, 7.223, 22.186], [5.729, 1.971, 22.614], [3.262, 7.232, 18.527], [0.538, 8.856, 15.046], [8.539, 8.971, 22.564], [6.125, 5.249, 17.183], [9.353, 10.068, 15.048], [6.216, 4.324, 14.21], [1.826, 7.075, 11.97], [3.209, 9.834, 14.988], [8.009, 5.187, 14.736], [0.68, 5.533, 16.924], [7.397, 9.07, 18.886], [2.334, 3.698, 16.852], [8.448, 7.081, 15.39], [2.934, 8.386, 13.703], [7.881, 9.797, 12.415], [3.032, 4.676, 15.198], [5.401, 2.539, 12.338], [10.109, 1.943, 18.81], [6.088, 8.93, 14.119], [9.899, 8.96, 18.592]]}, "notes_on_the_results": {"known_limit": "The melt's height was fixed by an assumed volume for each oxide, mostly near its crystal's, so the added thickness largely repeats that input, and says little about which volumes suit a glass. Also, the blank's own HfO₂ opens about two Si–O–Si bridges a cell, and leaves about four more oxygens on one Si, so a gain in bridges against the blank needn't mean that a layer makes any. "}, "run_times": ["melt and quench of 2 cells with the learned potential PET-MAD, 64 runs (160 atoms): 1,959 to 4,689 s each on 4 vCPUs (AMD EPYC, Intel Xeon).", "r²SCAN relaxation, 128 runs (160 atoms): 95 to 532 s each on 16 vCPUs (AMD EPYC, Intel Xeon).", "HSE06 single point, 4 runs (160 atoms): 400 to 609 s each on 16 vCPUs (AMD EPYC, Intel Xeon)."]}